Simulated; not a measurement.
{"formula": "SiS2", "space_group": "I-42d", "property": "point defect", "of": {"defect": "Cl on S's site"}, "method": {"name": "DD-RSH-CAM supercell at one k-point, with the atoms held where r²SCAN left them after a search in PBEsol, and corrected for its size", "program": "VASP 6.6.1, with our DFT code for the band gap and the permittivities, and pydefect 0.10.1 for the correction", "known_error": "Seventeen donors' levels were 0.19 eV from measured ones on average, but the six deeper than 0.1 eV were 0.4 off and the worst 1.7."}, "notes": ["Charges from +1 to −1 were calculated, in a supercell of 48 atoms whose images lie 11.1 Å apart. There, at one mean-value k-point, away from Γ, VASP relaxed ten defect structures with PBEsol, and then, with r²SCAN, the best at each charge that the defect held. A relaxation stops, often at its first step in the second functional, once it is predicted to gain under 4 meV more in the first or 8 meV in the second, and that gain is counted. One that runs out of steps may have up to 50 meV left. The size correction (after Kumagai and Oba) uses a static permittivity of 6.7 to 7.7 by axis.", "Only the nearest neighbours are listed, so longer bonds may be left out.", "The remaining notes are on the crystal's structure and ground state.", "The measured crystal that matches it was made under high pressure, and may be only metastable at normal pressure.", "A real form can lie above another if it is made at high pressure or temperature. DFT can also misrank two forms, as r²SCAN puts rutile above anatase, and hcp Co above bcc.", "The gap in r²SCAN is typically 20 to 30% too narrow, by our tests."], "caution": "The crystal's structure or ground state is in some doubt; see the notes after the results.", "structure": {"cell": {"a": 5.553, "c": 8.7}, "sites": [["Si", "4a", 0, 0, 0], ["S", "8d", 0.2177, 0.25, 0.125]], "relaxed_in": "r²SCAN", "starting_structure": "a measured one from the Crystallography Open Database"}, "values": {"host_band_gap_eV": 4.9, "stable_charges": [1, 0, -1], "transition_levels": [{"charges": "+1/0", "above_valence_band_eV": 3.04, "below_conduction_band_eV": 1.86}, {"charges": "0/-1", "above_valence_band_eV": 3.47, "below_conduction_band_eV": 1.44}]}, "ground_state": {"method": "r²SCAN", "program": "our DFT code", "energy_above_hull_meV_per_atom": 22, "magnetic_order": "none"}, "notes_on_the_results": {"notes": ["VASP then ran DD-RSH-CAM on three of the defect's structures and on the perfect cell, with the atoms held. Those are the states that were stable in r²SCAN or might become so, and the hybrid hasn't tested any other charge. The valence-band top is the perfect cell's highest level, moved by r²SCAN's step from its k-point to the true top, and the gap of 4.9 eV is DD-RSH-CAM's by our DFT code. DD-RSH-CAM's share of exact exchange falls from 100% at short range to 21% at long range, which is the inverse of the crystal's electronic permittivity, and is half way between at 0.4 Å.", "As the Fermi level rises through the gap, the defect's charge goes from +1 to 0, then −1. (+1/0) lies 3.04 eV above the valence-band top and 1.86 eV below the conduction-band bottom. (0/−1) lies 3.47 eV above the valence-band top and 1.44 eV below the conduction-band bottom.", "Counting from the valence-band top, the study from r²SCAN's energies, in HSE06's gap of 4.2 eV, has (+1/0) at 2.65 eV; (0/−1) at 3.10 eV. That puts (+1/0) 1.56 eV and (0/−1) 1.10 eV below HSE06's conduction-band bottom.", "At a charge of +1, it has 2 Si at 2.27 Å, where S had 2 Si at 2.14 Å. At a charge of 0, with one unpaired electron and 51% of the atoms' spin on one Si, it has 1 Si at 2.04 Å, where S had 2 Si at 2.14 Å (of which 1 Si is now 3.53 Å away), and one Si atom has moved 1.3 Å away from the defect's site. At a charge of −1, it has 1 Si at 2.03 Å, where S had 2 Si at 2.14 Å (of which 1 Si is now 3.79 Å away), and lies 0.3 Å off the site, and one Si atom has moved 1.6 Å away from the defect's site.", "The remaining notes are on the crystal's structure and ground state.", "The crystal lies 22 meV per atom above another structure of this formula, one built by analogy with a form of GeS₂, in space group P2_1/c, whose strongest bonds, judged by their lengths, form layers."]}, "run_times": {"this_property": ["Our DFT code, r²SCAN DFPT permittivity and Born charges with their ground state (6 atoms, 75 k-points, further k-points of its own for the field's response): 9 s on 4 vCPUs (AMD EPYC).", "Our DFT code, RPA@r²SCAN dielectric matrix at one q-point with its ground state (6 atoms, 4 k-points, 1,204 empty bands, 150 eV screening cutoff): 11 s on 16 vCPUs (AMD EPYC).", "Our DFT code, DD-RSH-CAM single point (6 atoms, 75 k-points): 11 s on 16 vCPUs (AMD EPYC).", "Our DFT code, DD-RSH-CAM's screened stand-in single point with band energies (6 atoms, 75 k-points, bands at 2 k-points): 20 s on 16 vCPUs (AMD EPYC).", "Our DFT code, r²SCAN single point (6 atoms, 75 k-points): 5 s on 4 vCPUs (AMD EPYC).", "Our DFT code, HSE06 single point with band energies (6 atoms, 75 k-points, bands at 2 k-points): 17 s on 16 vCPUs (AMD EPYC).", "Our DFT code, r²SCAN single point with band energies (6 atoms, 128 k-points, bands at 4 k-points): 5 s on 4 vCPUs (AMD EPYC).", "Our DFT code, r²SCAN DFPT Γ-point phonons, permittivity and Born charges with their ground state (6 atoms, 75 k-points, further k-points of its own for the field's response): 19 s on 4 vCPUs (AMD EPYC).", "pydefect, finite-size charge corrections, 11 runs: 2 to 3 s each on 4 vCPUs (Intel Xeon), summing to 23 s.", "Its runs, timed or not, include those on the perfect crystal, and the semilocal search for the defect's structures."]}}